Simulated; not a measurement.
{"formula": "Ba3Ta2VO9", "space_group": "P-3m1", "property": "effective masses", "method": {"name": "r²SCAN+U without spin–orbit coupling or phonons, as the bare bands' conductivity masses, averaged over each edge's carriers at 300 K", "program": "The DFT code and BoltzTraP2 26.3.1", "known_error": "We have no test on magnets, whose masses depend strongly on the functional and the U."}, "notes": ["A carrier's mass is the harmonic mean over directions.", "The distance to the next band is the least at one k-point, among the states within 0.1 eV of the edge.", "The masses are averaged over magnetic domains.", "Spin–orbit coupling on its heavy atoms can change the masses markedly.", "The moments are held in their order, which a real crystal may have lost at 300 K. Another order, even of nearly the same energy, can halve or double a heavy mass.", "These masses can depend strongly on the U, and with the same U two codes differed by a quarter in one of our tests. Real carriers in such a crystal may hop as small polarons, which are left out.", "The remaining notes are on the crystal's structure and ground state.", "In our tests on oxides, the gap in r²SCAN with a U missed measured ones by 0.5 eV on average, and was about as often too wide as too narrow.", "r²SCAN+U can choose the wrong magnetic order, or give one to a crystal that really has none."], "caution": "The crystal's structure or ground state is in some doubt; see the notes after the results.", "structure": {"cell": {"a": 5.782, "c": 7.11}, "sites": [["Ba", "1a", 0, 0, 0], ["Ba", "2d", "1/3", "2/3", 0.3376], ["Ta", "2d", "1/3", "2/3", 0.8248], ["V", "1b", 0, 0, 0.5], ["O", "3e", 0.5, 0, 0], ["O", "6i", 0.1719, 0.8281, 0.6756]], "relaxed_in": "r²SCAN+U (U = 1 eV on V)", "starting_structure": "a calculated one from the Alexandria database"}, "values": {"electron_mass_mₑ": 1.0, "electron_masses_by_direction_mₑ": {"in the ab plane": 0.88, "along c": 1.6}, "electron_density_of_states_mass_mₑ": 2.1, "effective_density_of_conduction_states_at_300_K_per_cm3": 7.8e+19, "distance_to_the_next_conduction_band_of_its_spin_eV": 0.1, "hole_mass_mₑ": 2.7, "hole_masses_by_direction_mₑ": {"in the ab plane": 1.8, "along c": 32}, "hole_density_of_states_mass_mₑ": 5.8, "effective_density_of_valence_states_at_300_K_per_cm3": 3.5e+20, "distance_to_the_next_valence_band_of_its_spin_eV": 0.09}, "ground_state": {"method": "r²SCAN+U", "program": "dft", "energy_above_hull_meV_per_atom": 0, "magnetic_order": "antiferromagnetic"}, "notes_on_the_results": {"notes": ["The magnetic cell is twice as large as the crystal's primitive cell. That folds the bands, so the next band can be the same one, brought from another wavevector.", "The remaining notes are on the crystal's structure and ground state.", "A non-collinear magnetic order, of which none was calculated, is likely to be lower."]}, "run_times": {"this_property": ["r²SCAN+U single point with band energies, 7 runs (30 atoms, 96 k-points, spin-polarised): from 23 s (bands at 1 k-point) to 2.1 min (bands at 320 k-points) on 16 vCPUs (AMD EPYC), summing to 9.1 min.", "BoltzTraP2, band interpolation and Boltzmann transport (30 atoms, 14 bands, 690 irreducible k-points): 23 s on 4 vCPUs (AMD EPYC).", "Together these used 2.4 vCPU-hours."]}}